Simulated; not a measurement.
{"formula": "Ru3PdAl4", "space_group": "Pmmm", "property": "relaxed structure and formation energy", "method": {"name": "r²SCAN", "program": "dft", "known_error": "On alloys and other crystals with few anions or none in our tests, it missed measured formation enthalpies by 0.05 eV per atom and volumes by 1.5% on average. Its competing phases and elements may have used one too. Put on one zero, their energies agreed within 0.13 meV per atom in nine of ten, but about one magnetic run in fifty ended in another state."}, "notes": ["A learned potential took the relaxation's first steps, and DFT finished it. No distortion of lower symmetry was looked for, except any that an order of spins or orbitals brings, so the crystal may be unstable against one.", "The hull is built from a list of measured and predicted phases of these elements, in the same method. Most of those were relaxed by a learned potential and then loosely by DFT, which in a few left the potential's cell as it was.", "In our tests the cohesive energies of 22 transition metals missed by 0.4 eV per atom on average, and a compound carries its elements' errors in proportion.", "The states at the Fermi level are averaged over about 0.1 eV.", "A label such as Ru1 counts that element's sites, in the structure's order.", "Our list of phases has no other structure of this formula, so none was compared."], "structure": {"cell": {"a": 3.034, "b": 4.195, "c": 8.427}, "sites": [["Ru", "1a", 0, 0, 0], ["Ru", "2r", 0, 0.5, 0.2567], ["Pd", "1c", 0, 0, 0.5], ["Al", "1f", 0.5, 0.5, 0], ["Al", "1h", 0.5, 0.5, 0.5], ["Al", "2s", 0.5, 0, 0.2403]], "relaxed_in": "r²SCAN", "before_relaxation": {"source": "a calculated one from the Alexandria database", "space_group": "Pmmm", "cell": {"a": 3.061, "b": 4.224, "c": 8.488}, "sites": [["Ru", "1a", 0, 0, 0], ["Ru", "2r", 0, 0.5, 0.2564], ["Pd", "1c", 0, 0, 0.5], ["Al", "1f", 0.5, 0.5, 0], ["Al", "1h", 0.5, 0.5, 0.5], ["Al", "2s", 0.5, 0, 0.2401]]}}, "values": {"formation_energy_eV_per_atom": -0.833, "energy_above_hull_meV_per_atom": 5, "cohesive_energy_eV_per_atom": 5.5, "band_gap_eV": 0.0, "states_at_fermi_level_per_eV_per_atom": 0.44, "unenhanced_sommerfeld_coefficient_mJ_per_K2_per_mol_of_atoms": 1.04, "density_g_per_cm3": 8.01, "volume_Å3_per_atom": 13.41, "magnetic_order": "none", "dimensions_of_bonding": 3, "is_polar": false, "nearest_neighbours_Å": {"Ru–Al": 2.53, "Pd–Al": 2.59}, "neighbours": {"Ru1": "8 Al (4 at 2.53 and 4 at 2.59 Å) and 6 Ru (4 at 3.01 and 2 at 3.03 Å)", "Ru2": "8 Al (2 at 2.55, 4 at 2.59 and 2 at 2.64 Å), 2 Pd at 2.93 Å and 4 Ru (2 at 3.01 and 2 at 3.03 Å)", "Pd": "8 Al (4 at 2.59 and 4 at 2.66 Å), 4 Ru at 2.93 Å and 2 Pd at 3.03 Å", "Al1": "8 Ru (4 at 2.59 and 4 at 2.64 Å) and 6 Al (4 at 2.92 and 2 at 3.03 Å)", "Al2": "4 Ru at 2.55 Å, 4 Pd at 2.59 Å and 6 Al at 3.03 Å", "Al3": "6 Ru (2 at 2.53 and 4 at 2.59 Å), 2 Pd at 2.66 Å and 6 Al (2 at 2.92 and 4 at 3.03 Å)"}, "lowest_mixture_of_other_formulas": [{"formula": "Ru2PdAl3", "space_group": "Cmmm", "share_of_atoms": 0.75, "formation_energy_eV_per_atom": -0.881, "structure_is_by_analogy": true}, {"formula": "RuAl", "space_group": "Pm-3m", "share_of_atoms": 0.25, "formation_energy_eV_per_atom": -0.712, "structure_is_from": "the Materials Project"}], "energy_above_that_mixture_meV_per_atom": 5}, "notes_on_the_results": {"notes": ["The formation energy is relative to hcp Ru, fcc Pd (ferromagnetic in r²SCAN, unlike the real metal; the moments lower it by about 10 meV per atom) and fcc Al.", "The relaxed crystal is itself among the listed phases, one from Alexandria.", "No lower state came from starting with parallel spins."]}, "run_times": {"relaxation_and_ground_state": ["The learned potential PET-MAD, first guess at the structure, which DFT may not use (8 atoms): 12 s on 4 vCPUs (Intel Xeon).", "r²SCAN single point, 5 runs (8 atoms): from 5 s (80 k-points, spin-polarised) to 14 s (800 k-points) on 4 vCPUs, summing to 48 s.", "r²SCAN relaxation, 2 runs (8 atoms): 14 s (800 k-points, 4 steps) and 15 s (378 k-points, 5 steps) on 4 vCPUs.", "r²SCAN single point with band energies (8 atoms, 420 k-points, bands at 353 k-points): 11 s on 4 vCPUs (Intel Xeon 6975P-C).", "Together these used 6.7 vCPU-minutes."]}}